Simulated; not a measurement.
{"formula": "V2Te2O9", "space_group": "P2_1/c", "property": "orbital make-up of the electronic states", "method": {"name": "r²SCAN, with Löwdin's projections of the states", "program": "our DFT code", "known_error": "In our tests on 61 crystals, our DFT code and VASP agreed within 0.05 eV on a centre and 1 point on a share nine times in ten, but another choice of orbitals often changes a share by 10 to 60% of itself, and typically moves a centre by 0.1 eV, or by 0.3 for an early metal's d and 0.7 for a metal's p."}, "notes": ["Our DFT code projects the states on free atoms' orbitals, made orthogonal by Löwdin's method, and our own script averages over energy, so counts and shares are approximate.", "A shell's centre is the mean energy of the middle 80% of its filled states, over all its element's atoms, and its marks are the means around their 10% and 90% points. Its count includes its share of the bonds, so a formally empty shell has one too.", "What a shell has below the lowest energy that is counted, as in the 2s bands of N, O and F, is left out, so its count can be short.", "Energies are from the valence-band top, and states are counted down to −12 eV, or −17 for Te 5s. A shell may have gaps between its marks, so its centre is a mean and needn't be a level. Weight in a distant band can pull a mark far out, and the centre too.", "The shares of the highest filled and the lowest empty state are means over any states that are degenerate with them. Those within 0.3 eV can differ, since a flatter band nearby can outweigh that state.", "The rest of the states lies in shells that aren't named, such as most elements' outer s, or in no orbital, as between the atoms. Most metals' empty p shells aren't projected on, so their neighbours' counts and shares take in part of that weight.", "These states are calculated without spin–orbit coupling, which would split Te 5p.", "The remaining notes are on the crystal's structure and ground state.", "In our tests on thirteen oxides of pentavalent V, the gap in r²SCAN was from 13% narrower than the measured one to 30% wider, and more often wider."], "values": {"filled_shells": {"V 3d": {"electrons_per_atom": 2.9, "centre_eV": -3.41, "lower_mark_eV": -5.5, "upper_mark_eV": -1.6}, "Te 5s": {"electrons_per_atom": 1.4, "centre_eV": -7.94, "lower_mark_eV": -10.2, "upper_mark_eV": -0.8}, "Te 5p": {"electrons_per_atom": 1.8, "centre_eV": -4.3, "lower_mark_eV": -5.9, "upper_mark_eV": -1.0}, "O 2p": {"electrons_per_atom": 4.8, "centre_eV": -2.71, "lower_mark_eV": -5.5, "upper_mark_eV": -0.8}}, "shares_within_0.3_eV_of_the_valence_band_top_percent": {"O 2p": 75, "Te 5s": 10, "Te 5p": 9, "V 3d": 3, "the rest": 3}, "shares_within_0.3_eV_of_the_conduction_band_bottom_percent": {"V 3d": 74, "O 2p": 18, "Te 5p": 5, "the rest": 2}, "shares_of_the_highest_filled_state_percent": {"O 2p": 72, "Te 5s": 12, "Te 5p": 11, "V 3d": 2, "the rest": 3}, "shares_of_the_lowest_empty_state_percent": {"V 3d": 76, "O 2p": 13, "Te 5p": 8, "Te 5s": 1, "the rest": 2}}, "structure": {"cell": {"a": 7.23, "b": 9.583, "c": 10.112, "beta": 93.96}, "sites": [["V", "4e", -0.0012, 0.249, 0.0397], ["V", "4e", 0.2915, 0.537, 0.2645], ["Te", "4e", 0.1377, 0.0205, 0.2881], ["Te", "4e", 0.4565, 0.2207, 0.5623], ["O", "4e", 0.0727, 0.6378, 0.57], ["O", "4e", 0.0611, 0.6394, 0.3058], ["O", "4e", 0.0951, 0.0601, 0.6739], ["O", "4e", 0.1695, 0.1512, 0.4292], ["O", "4e", 0.1906, 0.6417, 0.9498], ["O", "4e", 0.2435, 0.1963, 0.125], ["O", "4e", 0.3472, 0.0422, 0.8983], ["O", "4e", 0.4081, 0.7024, 0.2802], ["O", "4e", 0.4452, 0.0418, 0.6433]], "relaxed_in": "r²SCAN", "starting_structure": "a measured one from the Crystallography Open Database"}, "ground_state": {"method": "r²SCAN", "program": "our DFT code", "energy_above_hull_meV_per_atom": 0, "magnetic_order": "none"}, "run_times": {"this_property": ["Our DFT code, r²SCAN single point with density of states (52 atoms, 36 k-points, 288-point k-mesh for the density of states): 3.3 min on 16 vCPUs (AMD EPYC)."]}}